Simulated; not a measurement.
{"film": "amorphous In–Zn oxide (In:Zn = 5:1)", "defect": "an oxygen vacancy", "method": "Plane-wave PAW DFT in VASP 6.6.1, with the potentials In_d, Ga_d_GW, Zn, O and H, at 450 eV, in a periodic amorphous cell of about 72 metal atoms, made self-consistent at the one k-point (¼, ¼, ¼). Each run begins with a rough one in PBEsol, which in a charged cell gives a BRMIX warning, as it starts from neutral atoms. Every run is a single point at a structure that r²SCAN relaxed in our DFT code, in a cell that a learned potential had quenched. A defect's structure is a minimum from a search about one site. It needn't be the lowest there, nor its charge the stable one. The cell has one defect for about 100 O, and a uniform background cancels any charge. Its O are matched to the perfect film's by the least movement, which also names any vacant site, and a distance from the defect is from the nearest of that site and its H. r²SCAN and LAK are meta-GGAs, and HSE06 is a screened hybrid. A quadrupole coupling, as NMR sees it, is C_Q = eQV_zz/h, where V_zz is the largest principal value in size of the electric field gradient at the nucleus, with the atoms at rest and no spin. η is that tensor's asymmetry, from 0 to 1, and near 1 the sign of C_Q means little. Q is 2.85783 for ²H, −25.58 for ¹⁷O, 772 for ¹¹⁵In, 107 for ⁷¹Ga and 122 for ⁶⁷Zn, in mb (Pyykkö, Mol. Phys. 116, 1328, 2018), the last good to 8%. The cores are frozen, so their polarisation is left out. The atoms described are any H, any hydroxyl's O, the nearest metal to any H on metal and, where electrons are trapped, the nearby metal or pair of metals whose spheres gain most s electrons in r²SCAN. Beside an H, those must also match the metals that hold the electrons in our DFT code. If that leaves no O or no metal, the most changed one is added, which is that within 4 Å whose 1s level the defect moves most, up or down. In, Ga and Zn count as bonded to O within 2.65, 2.35 and 2.5 Å, and to H within 2.45, 2.2 and 2.25, and H to O within 1.3.", "film's_making": "The film is modelled by 7 cubic, periodic and stoichiometric cells of 174 atoms, with no surface and no hydrogen of their own. A learned potential cooled each from a melt, at 30 K/ps from 1,900 to 700 K, at no pressure. Most compositions were cooled more slowly, but those like this one then tend to crystallise. 1 more of this film's cells was dropped for beginning to crystallise. r²SCAN relaxed the cells to zero pressure, though a cube keeps a shear stress of about 1 GPa, and aged them: it put a vacancy (neutral, and +2) or a proton at each O, or a hydride beside each metal atom, relaxed, undid that and relaxed again, and kept any form that was over 0.04 eV lower with no O–O or metal–metal bond. A wider search can still find lower ones. A sputtered or ALD film isn't made so, and its structure may differ.", "known_errors": "Against PySCF's r²SCAN with all electrons in 11 small molecules, the gradients at In, Ga and Zn were on average 10 to 12% too small with the usual potentials, and 2 to 4% with semicore ones, which free the next s and p shells. With either they were about 4% too small at O, and 3% too large at H. In four cells of amorphous InGaZnO₄, semicore potentials raised In's by 10%, Ga's by 9% and Zn's by 4%. No value here is corrected for that. In five defects' cells with the usual potentials, a cutoff of 600 eV or four k-points moved an element's in r²SCAN by under 1% on average. No larger cell was tried, and no second code has repeated a film.", "lab_check": "Against seven measured couplings of Zn, Ga and O in crystalline oxides and hydroxides, r²SCAN's median miss was 20%, which misses our bar of 15%, LAK's 20% and HSE06's 18%. r²SCAN's were 20 to 26% too small at three Ga, 43% at the one Zn, and up to 17% too large at three O. With semicore potentials, which we tried afterwards, its median miss was 18%. We found none at In or H, or in a film.", "series": "Quadrupole couplings: oxygen vacancies in amorphous In–Zn oxide (In:Zn = 5:1)", "cell": {"name": "cell 3, site 108", "atoms_with_no_defect": "In60 Zn12 O102", "side_Å": 13.24, "film's_density_g/cm³": 6.63}, "charge": "0", "metals_about_the_vacant_site_in_the_perfect_film": "In3", "atoms_within_4_Å_of_the_defect_or_described_below,_by_their_numbers_in_this_cell,_xyz_in_Å": "the vacant site: 0.00 0.00 0.00; In 58: -1.49 0.70 -0.14; In 10: 1.46 -0.16 -1.12; In 39: 0.69 -0.62 1.85; O 73: -2.03 -1.45 0.23; O 164: 2.67 -0.43 0.85; O 83: 0.45 -2.65 1.11; O 115: -1.67 1.63 1.82; O 148: 1.03 -2.18 -1.72; O 91: 1.76 1.94 -1.65; O 129: 1.23 1.41 2.52; O 166: -2.35 0.06 -2.15; O 143: -1.10 2.63 -1.54; O 72: -1.42 -1.05 2.83; In 7: -0.45 -3.34 -0.89; O 88: 0.55 0.14 -3.54; In 15: 0.23 2.13 -3.09; In 34: -0.14 3.13 2.13; Zn 62: 3.08 1.36 1.82; In 42: -1.20 -1.01 -3.56; O 171: 3.42 -0.35 -1.84; In 41: -1.87 -2.92 1.81; O 157: -3.47 1.85 -0.33; In 32: -3.34 -1.68 -1.32", "about_this_form": ["In r²SCAN this form's highest filled level lies over the conduction edge or within 0.3 eV of it, so in a larger cell the band may take its electrons."], "nuclei": [{"nucleus": "¹⁷O of atom 143", "is": "the most changed O within 4 Å", "neighbours_(and_how_many_O_each_metal_has)": "Zn at 2.00 Å (4 O), In at 2.11 Å (5 O), In at 2.19 Å (6 O), In at 2.41 Å (5 O)", "from_the_defect_Å": 3.24, "in_the_perfect_film": "Zn at 1.98 Å (4 O), In at 2.08 Å (5 O), In at 2.15 Å (6 O)", "moved_from_there_Å": 0.1, "in_the_perfect_film_in_r²SCAN": {"C_Q_MHz": 2.77, "η": 0.39}, "C_Q_MHz": {"r²SCAN": 1.13, "LAK": 1.08, "HSE06": 1.24}, "η": {"r²SCAN": 0.25, "LAK": 0.19, "HSE06": 0.36}}, {"nucleus": "¹¹⁵In of atom 10", "is": "a metal with a share of the trapped electrons", "neighbours": "O at 2.10, 2.15, 2.19, 2.33 and 2.60 Å; nearest metal In at 3.10 Å", "from_the_defect_Å": 1.85, "in_the_perfect_film": "O at 2.06, 2.06, 2.15, 2.20, 2.39 and 2.46 Å; nearest metal In at 3.24 Å", "moved_from_there_Å": 0.22, "s_electrons_gained_in_r²SCAN": 0.07, "in_the_perfect_film_in_r²SCAN": {"C_Q_MHz": 295, "η": 0.85}, "C_Q_MHz": {"r²SCAN": 226, "LAK": 236, "HSE06": 240}, "η": {"r²SCAN": 0.37, "LAK": 0.46, "HSE06": 0.38}}, {"nucleus": "¹¹⁵In of atom 58", "is": "a metal with a share of the trapped electrons", "neighbours": "O at 2.18, 2.25, 2.28, 2.30 and 2.41 Å; nearest metal In at 3.14 Å", "from_the_defect_Å": 1.65, "in_the_perfect_film": "O at 2.03, 2.13, 2.14, 2.24 and 2.25 Å; nearest metal In at 3.12 Å", "moved_from_there_Å": 0.49, "s_electrons_gained_in_r²SCAN": 0.07, "in_the_perfect_film_in_r²SCAN": {"C_Q_MHz": 288, "η": 0.68}, "C_Q_MHz": {"r²SCAN": 123, "LAK": 127, "HSE06": 131}, "η": {"r²SCAN": 0.24, "LAK": 0.27, "HSE06": 0.24}}], "other_atoms_within_4_Å": {"columns": "the atom (and its neighbours), its distance from the defect in Å, C_Q in MHz in the perfect film in r²SCAN, the same here in r²SCAN, LAK and HSE06, and η here in r²SCAN", "rows": ["In 39 (5 O, was 6 O) 2.07 -269 204 200 213 0.49", "O 73 (In3, was In4) 2.51 2.30 3.42 3.06 3.67 0.33", "O 164 (In3Zn) 2.83 -3.08 -3.19 -2.90 -3.43 0.82", "O 83 (In4) 2.91 4.83 4.62 4.38 4.85 0.25", "O 115 (In4) 2.96 2.23 2.43 2.31 2.44 0.33", "O 148 (In3) 2.97 5.13 5.49 5.04 5.73 0.47", "O 91 (In4) 3.10 2.77 -2.48 -2.28 -2.60 0.89", "O 129 (In3Zn) 3.14 1.88 1.47 1.46 1.43 0.30", "O 166 (In4) 3.19 2.54 1.86 1.72 2.07 0.61", "O 72 (In4) 3.33 -2.38 -2.48 -2.38 -2.56 0.59", "In 7 (5 O) 3.48 -407 -422 -420 -448 0.37", "O 88 (In4) 3.58 -1.59 -2.43 -2.31 -2.57 0.74", "In 15 (5 O) 3.76 -132 -77 -77 -82 0.95", "In 34 (5 O) 3.79 243 238 233 250 0.25", "Zn 62 (4 O) 3.83 -14.0 15.8 16.1 -16.3 0.98", "In 42 (5 O) 3.89 -126 160 157 166 0.80", "O 171 (In4) 3.90 2.23 -2.18 -2.02 -2.32 0.91", "In 41 (6 O) 3.92 174 185 184 195 0.89", "O 157 (In4) 3.95 1.83 1.75 1.56 1.96 0.65", "In 32 (5 O) 3.96 241 231 226 240 0.74"]}, "run_times": ["r²SCAN ground state, with core levels and field gradients, in VASP, 2 runs (173 to 174 atoms): 604 to 722 s each on 16 vCPUs (AMD EPYC).", "LAK ground state, with core levels and field gradients, in VASP (173 atoms): 738 s on 16 vCPUs (Intel Xeon).", "HSE06 ground state, with core levels and field gradients, in VASP (173 atoms): 3,873 s on 16 vCPUs (AMD EPYC)."]}